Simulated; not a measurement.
{"material": "monolayer MoTe₂ on Re(10-10)", "family": "contacts to monolayer semiconductors", "design": {"channel": "MoTe2", "contact": "Re", "face": "(10-10)"}, "system": "monolayer MoTe₂ on Re(10-10)", "channel": "MoTe₂", "contact": "Re", "contact_structure": "hcp", "contact_face": "(10-10)", "method": "One unstrained sheet on a slab of the contact, relaxed in r²SCAN+rVV10 by our DFT code, with 0.1 eV of Gaussian smearing, from a structure that the learned potential PET-MAD had chosen and relaxed. The free sheet's HSE06 band edges, with spin–orbit shifts from r²SCAN in VASP, are placed by the electrostatic potential at the sheet's innermost atoms. The values are the cells' weighted mean.", "check_against_measurements": {"summary": "Against published spectra of 18 monolayers on clean conductors (such as those of Bruix et al.), hole barriers were 0.20 eV off (root mean square, and 0.64 at worst), and the change from one channel to another 0.13 eV off, while three monolayer transistors' electron barriers (Xing et al. and Liu et al.) were 0.16 to 0.63 eV under the calculated ones. The change from one contact to another is much less sure: in those spectra it was 0.23 eV off, no better than predicting no change (0.20), and in devices, mostly of thicker flakes that were calculated as one sheet, it was 0.34 eV off against 0.42, a gain that rests on one laboratory's series, with only 5 of 14 large calculated changes measured at half their size or more. One more measured contact gave no result, as its relaxation didn't settle. A later comparison, with one spectrum each of MoSSe, WSSe, PtTe₂, phosphorene, arsenene and PbI₂ (such as that of Sakano et al.), was worse: their hole barriers were 0.38 eV off (0.73 for phosphorene), and a change of channel 0.41 eV, against 0.73 for predicting none. Beyond those, only the dichalcogenides of Mo and W, PtSe₂, InSe and GaSe were compared. The other properties, the metallic compounds and most of the other contacts weren't.", "properties": {"electron barrier": {"bar": "missed, with an error of 0.23 eV in a change of contact in spectra, against 0.20 for predicting no change, though it met the bar in devices and, over all the spectra, for a change of channel", "least_change_taken_as_resolved": "0.45 eV"}, "hole barrier": {"bar": "missed, with an error of 0.23 eV in a change of contact in spectra, against 0.20 for predicting no change, though it met the bar in devices and, over all the spectra, for a change of channel", "least_change_taken_as_resolved": "0.45 eV"}}, "failed": {"a barrier's change between two contacts, against spectra": "an error in a change of 0.23 eV, against a bar of 0.40 and 0.20 for predicting no change, though it beat that against devices"}}, "limits": "This is an ideal, clean and static contact to an undoped sheet, unlike a metal that is evaporated straight onto one. The free sheet's edges are moved rigidly, which leaves out the contact's screening of the gap and the mixing of their states. Barriers read from transistors can be far lower. Only pure Fe, Co and Ni have spin, and no charge density wave is looked for, though a contact's free top layer can relax into one. The sheet can shift one thin slab's work function by up to about 0.3 eV.", "caution": "Some of these results are doubtful; see the notes after them.", "definitions": "The electron barrier is the sheet's conduction edge less the Fermi level, and the hole barrier the Fermi level less its valence edge. The spacing is between the two facing planes of atoms. The work of separation parts the two without letting either relax.", "free_sheet": {"structure": "2H", "lattice_A": [3.539, 3.539], "ionisation_energy_eV": 5.079, "electron_affinity_eV": 3.703}, "values": {"electron_barrier_eV": 0.719, "hole_barrier_eV": 0.657, "work_function_of_slab_underside_eV": 4.811, "vacuum_level_change_on_adding_sheet_eV": -0.466, "rigid_work_of_separation_J_per_m2": 1.603, "spacing_between_outer_planes_A": 2.328}, "cells": [{"contact_thickness": "8 planes", "contact_strains": [0.0327, -0.0203], "area_A2": 86.76, "weight": 0.5, "values": {"electron_barrier_eV": 0.724, "hole_barrier_eV": 0.652, "work_function_of_slab_underside_eV": 4.813, "vacuum_level_change_on_adding_sheet_eV": -0.465, "rigid_work_of_separation_J_per_m2": 1.641, "spacing_between_outer_planes_A": 2.319}, "largest_force_eV_per_A": 0.02, "structure_from_learned_potential": {"cell_A": [[-1.769, 9.194, 0.0], [-8.847, -3.065, 0.0], [0.0, 0.0, 27.754]], "symbols": ["Mo", "Te", "Te", "Mo", "Te", "Te", "Mo", "Te", "Te", "Mo", "Te", "Te", "Mo", "Te", "Te", "Mo", "Te", "Te", "Mo", "Te", "Te", "Mo", "Te", "Te", "Re", "Re", "Re", "Re", "Re", "Re", "Re", "Re", "Re", "Re", "Re", "Re", "Re", "Re", "Re", "Re", "Re", "Re", "Re", "Re", "Re", "Re", "Re", "Re", "Re", "Re", "Re", "Re", "Re", "Re", "Re", "Re", "Re", "Re", "Re", "Re", "Re", "Re", "Re", "Re", "Re", "Re", "Re", "Re", "Re", "Re", "Re", "Re", "Re", "Re", "Re", "Re", "Re", "Re", "Re", "Re"], "positions_A": [[-8.868, 8.031, 18.896], [-8.842, 10.181, 20.582], [-8.892, 10.214, 17.266], [-10.823, 11.145, 18.936], [-10.626, 13.257, 20.655], [-10.663, 13.245, 17.268], [-5.453, 8.2, 18.848], [-5.33, 10.14, 20.715], [-5.403, 10.114, 16.677], [-6.905, 11.219, 18.838], [-7.109, 13.181, 20.683], [-7.128, 13.169, 16.909], [-8.76, 14.313, 18.875], [-8.871, 16.303, 20.687], [-8.923, 16.285, 16.909], [-1.877, 8.133, 18.954], [-1.881, 10.202, 20.668], [-1.84, 10.139, 17.147], [-3.709, 11.229, 18.874], [-3.633, 13.161, 20.754], [-3.542, 13.236, 16.868], [-5.348, 14.036, 18.866], [-5.449, 16.201, 20.601], [-5.424, 16.208, 17.171], [-0.024, 0.012, 14.675], [-1.816, 2.145, 14.821], [-5.266, -0.405, 14.734], [-3.555, 4.389, 14.747], [-7.067, 1.73, 14.705], [-5.269, 6.579, 14.723], [-8.866, 3.938, 14.686], [-2.627, 6.789, 13.988], [-2.63, -0.24, 13.957], [-7.966, 6.34, 14.006], [-4.431, 1.992, 13.962], [-7.957, -0.655, 13.968], [-6.222, 4.156, 14.002], [-9.716, 1.533, 14.01], [-9.732, 5.035, 12.431], [-0.885, 1.094, 12.431], [-4.424, -1.532, 12.431], [-2.654, 3.284, 12.431], [-6.193, 0.657, 12.431], [-4.424, 5.473, 12.431], [-7.962, 2.846, 12.431], [-1.769, 5.692, 11.654], [-3.539, 7.881, 11.654], [-7.078, 5.254, 11.654], [-3.539, 0.876, 11.654], [-7.078, -1.751, 11.654], [-5.308, 3.065, 11.654], [-8.847, 0.438, 11.654], [-8.847, 3.94, 10.009], [0.0, 0.0, 10.009], [-5.308, 6.567, 10.009], [-1.769, 2.189, 10.009], [-5.308, -0.438, 10.009], [-3.539, 4.378, 10.009], [-7.078, 1.751, 10.009], [-9.732, 1.532, 9.208], [-2.654, 6.786, 9.208], [-6.193, 4.159, 9.208], [-2.654, -0.219, 9.208], [-7.962, 6.348, 9.208], [-4.424, 1.97, 9.208], [-7.962, -0.657, 9.208], [-7.962, 2.846, 7.628], [-9.732, 5.035, 7.628], [-4.424, 5.473, 7.628], [-0.885, 1.094, 7.628], [-4.424, -1.532, 7.628], [-2.654, 3.284, 7.628], [-6.193, 0.657, 7.628], [-8.847, 0.438, 7.0], [-1.769, 5.692, 7.0], [-5.308, 3.065, 7.0], [-3.539, 7.881, 7.0], [-7.078, 5.254, 7.0], [-3.539, 0.876, 7.0], [-7.078, -1.751, 7.0]]}, "structure_after_dft": {"cell_A": [[-1.769, 9.194, 0.0], [-8.847, -3.065, 0.0], [0.0, 0.0, 27.754]], "symbols": ["Mo", "Te", "Te", "Mo", "Te", "Te", "Mo", "Te", "Te", "Mo", "Te", "Te", "Mo", "Te", "Te", "Mo", "Te", "Te", "Mo", "Te", "Te", "Mo", "Te", "Te", "Re", "Re", "Re", "Re", "Re", "Re", "Re", "Re", "Re", "Re", "Re", "Re", "Re", "Re", "Re", "Re", "Re", "Re", "Re", "Re", "Re", "Re", "Re", "Re", "Re", "Re", "Re", "Re", "Re", "Re", "Re", "Re", "Re", "Re", "Re", "Re", "Re", "Re", "Re", "Re", "Re", "Re", "Re", "Re", "Re", "Re", "Re", "Re", "Re", "Re", "Re", "Re", "Re", "Re", "Re", "Re"], "positions_A": [[-8.815, 8.02, 18.877], [-8.85, 10.145, 20.598], [-8.902, 10.159, 17.215], [-10.809, 11.087, 18.927], [-10.618, 13.212, 20.643], [-10.648, 13.19, 17.249], [-5.438, 8.145, 18.859], [-5.328, 10.113, 20.707], [-5.425, 10.066, 16.755], [-6.932, 11.153, 18.841], [-7.124, 13.158, 20.669], [-7.119, 13.149, 16.944], [-8.774, 14.312, 18.862], [-8.867, 16.275, 20.72], [-8.894, 16.253, 16.891], [-1.872, 8.074, 18.922], [-1.846, 10.169, 20.634], [-1.829, 10.124, 17.163], [-3.715, 11.23, 18.87], [-3.634, 13.15, 20.765], [-3.58, 13.213, 16.912], [-5.338, 14.075, 18.878], [-5.425, 16.208, 20.626], [-5.448, 16.201, 17.119], [0.006, 0.014, 14.661], [-1.812, 2.147, 14.799], [-5.282, -0.394, 14.719], [-3.562, 4.376, 14.752], [-7.082, 1.741, 14.673], [-5.266, 6.579, 14.738], [-8.855, 3.944, 14.645], [-2.648, 6.781, 13.958], [-2.634, -0.237, 13.954], [-7.938, 6.37, 13.987], [-4.415, 1.991, 13.94], [-7.974, -0.654, 13.957], [-6.201, 4.16, 13.973], [-9.755, 1.526, 13.978], [-9.732, 5.035, 12.413], [-0.885, 1.094, 12.413], [-4.424, -1.532, 12.413], [-2.654, 3.284, 12.413], [-6.193, 0.657, 12.413], [-4.424, 5.473, 12.413], [-7.962, 2.846, 12.413], [-1.769, 5.692, 11.648], [-3.539, 7.881, 11.648], [-7.078, 5.254, 11.648], [-3.539, 0.876, 11.648], [-7.078, -1.751, 11.648], [-5.308, 3.065, 11.648], [-8.847, 0.438, 11.648], [-8.847, 3.94, 10.011], [0.0, 0.0, 10.011], [-5.308, 6.567, 10.011], [-1.769, 2.189, 10.011], [-5.308, -0.438, 10.011], [-3.539, 4.378, 10.011], [-7.078, 1.751, 10.011], [-9.732, 1.532, 9.254], [-2.654, 6.786, 9.254], [-6.193, 4.159, 9.254], [-2.654, -0.219, 9.254], [-7.962, 6.348, 9.254], [-4.424, 1.97, 9.254], [-7.962, -0.657, 9.254], [-7.962, 2.846, 7.656], [-9.732, 5.035, 7.656], [-4.424, 5.473, 7.656], [-0.885, 1.094, 7.656], [-4.424, -1.532, 7.656], [-2.654, 3.284, 7.656], [-6.193, 0.657, 7.656], [-8.847, 0.438, 7.016], [-1.769, 5.692, 7.016], [-5.308, 3.065, 7.016], [-3.539, 7.881, 7.016], [-7.078, 5.254, 7.016], [-3.539, 0.876, 7.016], [-7.078, -1.751, 7.016]]}}, {"contact_thickness": "10 planes", "contact_strains": [0.0327, -0.0203], "area_A2": 86.76, "weight": 0.5, "values": {"electron_barrier_eV": 0.713, "hole_barrier_eV": 0.662, "work_function_of_slab_underside_eV": 4.809, "vacuum_level_change_on_adding_sheet_eV": -0.467, "rigid_work_of_separation_J_per_m2": 1.566, "spacing_between_outer_planes_A": 2.338}, "largest_force_eV_per_A": 0.039, "structure_from_learned_potential": {"cell_A": [[-1.769, 9.194, 0.0], [-8.847, -3.065, 0.0], [0.0, 0.0, 30.147]], "symbols": ["Mo", "Te", "Te", "Mo", "Te", "Te", "Mo", "Te", "Te", "Mo", "Te", "Te", "Mo", "Te", "Te", "Mo", "Te", "Te", "Mo", "Te", "Te", "Mo", "Te", "Te", "Re", "Re", "Re", "Re", "Re", "Re", "Re", "Re", "Re", "Re", "Re", "Re", "Re", "Re", "Re", "Re", "Re", "Re", "Re", "Re", "Re", "Re", "Re", "Re", "Re", "Re", "Re", "Re", "Re", "Re", "Re", "Re", "Re", "Re", "Re", "Re", "Re", "Re", "Re", "Re", "Re", "Re", "Re", "Re", "Re", "Re", "Re", "Re", "Re", "Re", "Re", "Re", "Re", "Re", "Re", "Re", "Re", "Re", "Re", "Re", "Re", "Re", "Re", "Re", "Re", "Re", "Re", "Re", "Re", "Re"], "positions_A": [[-8.877, 8.037, 21.288], [-8.847, 10.189, 22.974], [-8.897, 10.223, 19.66], [-10.829, 11.153, 21.328], [-10.633, 13.265, 23.048], [-10.668, 13.253, 19.659], [-5.461, 8.208, 21.243], [-5.335, 10.151, 23.108], [-5.41, 10.122, 19.073], [-6.909, 11.23, 21.231], [-7.114, 13.19, 23.077], [-7.131, 13.18, 19.302], [-8.766, 14.322, 21.268], [-8.879, 16.312, 23.081], [-8.929, 16.296, 19.305], [-1.884, 8.14, 21.345], [-1.888, 10.208, 23.061], [-1.846, 10.145, 19.537], [-3.713, 11.237, 21.266], [-3.637, 13.169, 23.147], [-3.548, 13.243, 19.261], [-5.353, 14.045, 21.26], [-5.456, 16.209, 22.995], [-5.434, 16.216, 19.567], [-0.024, 0.014, 17.067], [-1.818, 2.146, 17.213], [-5.263, -0.405, 17.124], [-3.556, 4.39, 17.137], [-7.068, 1.728, 17.096], [-5.267, 6.58, 17.112], [-8.867, 3.939, 17.077], [-2.627, 6.791, 16.375], [-2.629, -0.239, 16.345], [-7.967, 6.339, 16.394], [-4.433, 1.993, 16.352], [-7.956, -0.654, 16.356], [-6.224, 4.155, 16.391], [-9.715, 1.534, 16.398], [-9.732, 5.035, 14.823], [-0.885, 1.094, 14.823], [-4.424, -1.532, 14.823], [-2.654, 3.284, 14.823], [-6.193, 0.657, 14.823], [-4.424, 5.473, 14.823], [-7.962, 2.846, 14.823], [-1.769, 5.692, 14.029], [-3.539, 7.881, 14.029], [-7.078, 5.254, 14.029], [-3.539, 0.876, 14.029], [-7.078, -1.751, 14.029], [-5.308, 3.065, 14.029], [-8.847, 0.438, 14.029], [-8.847, 3.94, 12.406], [0.0, 0.0, 12.406], [-5.308, 6.567, 12.406], [-1.769, 2.189, 12.406], [-5.308, -0.438, 12.406], [-3.539, 4.378, 12.406], [-7.078, 1.751, 12.406], [-9.732, 1.532, 11.636], [-2.654, 6.786, 11.636], [-6.193, 4.159, 11.636], [-2.654, -0.219, 11.636], [-7.962, 6.348, 11.636], [-4.424, 1.97, 11.636], [-7.962, -0.657, 11.636], [-7.962, 2.846, 10.02], [-9.732, 5.035, 10.02], [-4.424, 5.473, 10.02], [-0.885, 1.094, 10.02], [-4.424, -1.532, 10.02], [-2.654, 3.284, 10.02], [-6.193, 0.657, 10.02], [-8.847, 0.438, 9.21], [-1.769, 5.692, 9.21], [-5.308, 3.065, 9.21], [-3.539, 7.881, 9.21], [-7.078, 5.254, 9.21], [-3.539, 0.876, 9.21], [-7.078, -1.751, 9.21], [-7.078, 1.751, 7.628], [-8.847, 3.94, 7.628], [-3.539, 4.378, 7.628], [0.0, 0.0, 7.628], [-5.308, 6.567, 7.628], [-1.769, 2.189, 7.628], [-5.308, -0.438, 7.628], [-7.962, -0.657, 7.0], [-0.885, 4.597, 7.0], [-4.424, 1.97, 7.0], [-2.654, 6.786, 7.0], [-6.193, 4.159, 7.0], [-2.654, -0.219, 7.0], [-7.962, 6.348, 7.0]]}, "structure_after_dft": {"cell_A": [[-1.769, 9.194, 0.0], [-8.847, -3.065, 0.0], [0.0, 0.0, 30.147]], "symbols": ["Mo", "Te", "Te", "Mo", "Te", "Te", "Mo", "Te", "Te", "Mo", "Te", "Te", "Mo", "Te", "Te", "Mo", "Te", "Te", "Mo", "Te", "Te", "Mo", "Te", "Te", "Re", "Re", "Re", "Re", "Re", "Re", "Re", "Re", "Re", "Re", "Re", "Re", "Re", "Re", "Re", "Re", "Re", "Re", "Re", "Re", "Re", "Re", "Re", "Re", "Re", "Re", "Re", "Re", "Re", "Re", "Re", "Re", "Re", "Re", "Re", "Re", "Re", "Re", "Re", "Re", "Re", "Re", "Re", "Re", "Re", "Re", "Re", "Re", "Re", "Re", "Re", "Re", "Re", "Re", "Re", "Re", "Re", "Re", "Re", "Re", "Re", "Re", "Re", "Re", "Re", "Re", "Re", "Re", "Re", "Re"], "positions_A": [[-8.835, 8.03, 21.274], [-8.866, 10.154, 22.994], [-8.914, 10.164, 19.601], [-10.814, 11.097, 21.316], [-10.629, 13.221, 23.031], [-10.659, 13.2, 19.637], [-5.446, 8.15, 21.254], [-5.346, 10.125, 23.098], [-5.432, 10.08, 19.174], [-6.958, 11.166, 21.235], [-7.135, 13.171, 23.065], [-7.125, 13.164, 19.335], [-8.782, 14.319, 21.252], [-8.881, 16.282, 23.112], [-8.903, 16.276, 19.295], [-1.884, 8.082, 21.313], [-1.861, 10.172, 23.031], [-1.837, 10.126, 19.552], [-3.721, 11.224, 21.259], [-3.647, 13.158, 23.148], [-3.599, 13.212, 19.318], [-5.356, 14.097, 21.272], [-5.433, 16.221, 23.026], [-5.46, 16.213, 19.508], [0.009, 0.02, 17.046], [-1.807, 2.156, 17.163], [-5.276, -0.4, 17.101], [-3.561, 4.373, 17.128], [-7.089, 1.738, 17.054], [-5.266, 6.578, 17.111], [-8.855, 3.947, 17.029], [-2.645, 6.781, 16.341], [-2.632, -0.234, 16.334], [-7.94, 6.372, 16.36], [-4.421, 1.987, 16.323], [-7.971, -0.651, 16.335], [-6.208, 4.163, 16.353], [-9.754, 1.528, 16.352], [-9.732, 5.035, 14.79], [-0.885, 1.094, 14.79], [-4.424, -1.532, 14.79], [-2.654, 3.284, 14.79], [-6.193, 0.657, 14.79], [-4.424, 5.473, 14.79], [-7.962, 2.846, 14.79], [-1.769, 5.692, 14.021], [-3.539, 7.881, 14.021], [-7.078, 5.254, 14.021], [-3.539, 0.876, 14.021], [-7.078, -1.751, 14.021], [-5.308, 3.065, 14.021], [-8.847, 0.438, 14.021], [-8.847, 3.94, 12.41], [0.0, 0.0, 12.41], [-5.308, 6.567, 12.41], [-1.769, 2.189, 12.41], [-5.308, -0.438, 12.41], [-3.539, 4.378, 12.41], [-7.078, 1.751, 12.41], [-9.732, 1.532, 11.645], [-2.654, 6.786, 11.645], [-6.193, 4.159, 11.645], [-2.654, -0.219, 11.645], [-7.962, 6.348, 11.645], [-4.424, 1.97, 11.645], [-7.962, -0.657, 11.645], [-7.962, 2.846, 10.021], [-9.732, 5.035, 10.021], [-4.424, 5.473, 10.021], [-0.885, 1.094, 10.021], [-4.424, -1.532, 10.021], [-2.654, 3.284, 10.021], [-6.193, 0.657, 10.021], [-8.847, 0.438, 9.268], [-1.769, 5.692, 9.268], [-5.308, 3.065, 9.268], [-3.539, 7.881, 9.268], [-7.078, 5.254, 9.268], [-3.539, 0.876, 9.268], [-7.078, -1.751, 9.268], [-7.078, 1.751, 7.671], [-8.847, 3.94, 7.671], [-3.539, 4.378, 7.671], [0.0, 0.0, 7.671], [-5.308, 6.567, 7.671], [-1.769, 2.189, 7.671], [-5.308, -0.438, 7.671], [-7.962, -0.657, 7.025], [-0.885, 4.597, 7.025], [-4.424, 1.97, 7.025], [-2.654, 6.786, 7.025], [-6.193, 4.159, 7.025], [-2.654, -0.219, 7.025], [-7.962, 6.348, 7.025]]}}], "notes_on_the_results": {"notes": ["the sheet is chemically bound, by over 1 J/m², so mixed states may lie in its gap, and the barriers only say where the free sheet's edges would lie"]}, "run_times": ["starting structure from the learned potential PET-MAD, 2 runs (80 to 94 atoms): 69 to 70 s each on 16 vCPUs (AMD EPYC).", "r²SCAN+rVV10 relaxation in our DFT code, 2 runs (80 to 94 atoms): 650 to 806 s each on 16 vCPUs (AMD EPYC).", "r²SCAN+rVV10 single point in our DFT code, 2 runs (80 to 94 atoms): 105 to 234 s each on 60 vCPUs (AMD EPYC).", "r²SCAN+rVV10 single points on the whole and its two parts in our DFT code, 2 runs (80 to 94 atoms): 205 to 258 s each on 16 vCPUs (AMD EPYC)."]}